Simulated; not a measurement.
{"formula": "HgZnS2", "space_group": "Pna2_1", "property": "second-order optical susceptibility", "method": {"name": "r²SCAN perturbation theory to third order, for the electrons at low frequency with the ions held", "program": "The DFT code, with our own scripts for the figures over directions", "known_error": "In our tests on CdTe, ZnGeP₂, GaAs and ZnO, whose gaps in r²SCAN are under 1.5 eV, the largest entries were 1.2, 1.2, 1.35 and 3.2 times those measured with infrared light (ZnO's by Zu et al., arXiv:2304.14532), and a smaller entry was far rougher."}, "notes": ["The response has local fields but no excitons, and keeps r²SCAN's own gap, which is about 1.1 eV on its k-mesh, though a mesh can miss the band edges.", "d is half of χ⁽²⁾, in Voigt's notation with x, y and z along a, b and c. Symmetry, and Kleinman's at low frequency, gives the entries that aren't listed, and all change sign in the inverted crystal.", "A powder's d is Kurtz and Perry's root mean square over orientations, which ignores phase matching. The largest d is a size, without its sign.", "The tests that give the known error had no compound of Hg.", "The values leave out spin–orbit coupling."], "caution": "The crystal's structure or ground state is in some doubt; see the notes after the results.", "structure": {"cell": {"a": 6.876, "b": 8.001, "c": 6.549}, "sites": [["Hg", "4a", 0.0878, 0.1244, 0], ["Zn", "4a", 0.0781, 0.6258, 0.0032], ["S", "4a", 0.0664, 0.6099, 0.6467], ["S", "4a", 0.0975, 0.1397, 0.6096]], "relaxed_in": "r²SCAN", "starting_structure": "a calculated one from the Alexandria database"}, "values": {"powder_d_pm_per_V": 19.9, "largest_d_with_pump_and_harmonic_polarised_alike_pm_per_V": 37.8, "light_polarised_for_that_d": "along c", "d_pm_per_V": {"d33": -37.8, "d32": 20.8, "d31": 14.1}, "refractive_indices_for_light_polarised": {"along a": 2.576, "along b": 2.623, "along c": 2.635}, "miller_ratio_pm_per_V": 0.101}, "ground_state": {"method": "r²SCAN", "program": "dft", "energy_above_hull_meV_per_atom": 22, "magnetic_order": "none"}, "notes_on_the_results": {"notes": ["Miller's ratio is the powder's d over the cube of the mean linear susceptibility. The run bounds its own numerical error at 0.03 pm/V in an entry of d.", "The remaining notes are on the crystal's structure and ground state.", "Without spin–orbit coupling, a narrow gap in r²SCAN of a compound of Sb, Te, Hg or Tl can be too wide as well as too narrow."]}, "run_times": {"this_property": ["r²SCAN DFPT Raman tensors and χ⁽²⁾ with their ground state (16 atoms, 48 k-points, 448-point k-mesh for the density and further k-points of its own for the field's response): 22 min on 16 vCPUs (Intel Xeon)."]}}